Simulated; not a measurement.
{"material": "Mn₅Ge₃ on 6H-SiC(000-1)", "family": "contacts to silicon carbide", "design": {"semiconductor": "6H-SiC", "face": "(000-1)", "contact": "Mn5Ge3"}, "method": "Our DFT code. The contact is strained by up to 7% to fit the semiconductor's face, in up to eight orientations. For each, the learned potential PET-MAD searches where the two crystals end and how their outer atoms lie. Cells are ranked by its interface energy plus its energy for straining 1 nm of the contact. The lowest four, of those within 0.4 J/m² of the lowest, are relaxed in r²SCAN with PAW at 480 eV. Each alternates semiconductor and contact, with no vacuum and two interfaces, which are searched separately. Unless the face is polar, its barrier is the mean of the two. The electrostatic potential in the semiconductor's middle places the bulk's HSE06 band edges against r²SCAN's Fermi level, and the result is the mean over the cells. A cell's k-mesh is shifted to leave out the zone's centre and its other high-symmetry points, so that r²SCAN's narrow gap holds the Fermi level back less. VASP supplied the edges' small steps from the k-mesh to the true extrema, and the valence edge's rise by spin–orbit coupling.", "check_against_measurements": {"summary": "This method failed its comparison with measurements on such contacts. Against 8 published barriers of cleanly laid or reacted contacts on bare 6H-SiC, it was 0.39 eV off (root mean square), and 0.18 eV too high on average. Seven more, on oxygen-covered 3C-SiC, were 0.71 eV too low. Over all 15, the difference between two contacts was 0.51 eV off, which is worse than the 0.41 eV of predicting none, and had the right sign in only 12 of 23 pairs that differ by 0.2 eV or more. Most compounds, and interface energies, are unchecked. The calculated gaps are 0.11 to 0.14 eV under the measured ones in Hara's thesis (Kyoto University). So these values are this method's, and aren't known to be a real contact's.", "properties": {}}, "no_result": "1 of its 1 cells gave no result, as their electrons didn't reach self-consistency, their distances or energies were impossible, or their runs were lost.", "run_times": ["structure search with the learned potential PET-MAD (222 atoms): 810 s on 16 vCPUs (AMD EPYC)."]}